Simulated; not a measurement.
{"formula": "MgMnV4O12", "space_group": "C2", "property": "band gap", "method": {"name": "HSE06, without phonons or spin–orbit coupling", "program": "dft", "known_error": "In our tests on 44 magnetic insulators of 3d metals, HSE06 missed the measured gap, mostly an edge of absorption, by 0.7 eV on average, and was usually too wide."}, "notes": ["The least direct gap is taken within one spin.", "HSE06's band edges were sought on its k-mesh, at points where the ground state's bands lie at or near their edges, and where its own levels pointed to a narrower gap. So a place that symmetry doesn't fix is usually taken from those bands, and is only rough.", "Excitations within a partly filled d shell can absorb light far below this gap.", "Coordinates of k are in the reciprocal axes of the conventional cell.", "The remaining notes are on the crystal's structure and ground state.", "r²SCAN+U can choose the wrong magnetic order, or give one to a crystal that really has none."], "caution": "The crystal's structure or ground state is in some doubt; see the notes after the results.", "structure": {"cell": {"a": 10.678, "b": 8.428, "c": 5.832, "beta": 112.27}, "sites": [["Mg", "2a", 0, -0.0043, 0], ["Mn", "2b", 0, 0.1985, 0.5], ["V", "4c", 0.203, 0.8515, 0.4601], ["V", "4c", 0.2067, 0.6549, 0.9693], ["O", "4c", 0.122, 0.1315, 0.8912], ["O", "4c", 0.1248, 0.0293, 0.4031], ["O", "4c", 0.1332, 0.3661, 0.4525], ["O", "4c", 0.1361, 0.7798, 0.1471], ["O", "4c", 0.143, 0.4827, 0.9453], ["O", "4c", 0.1536, 0.7406, 0.6678]], "relaxed_in": "r²SCAN+U (U = 1.7 eV on Mn and 1 eV on V)", "starting_structure": "a calculated one from the Materials Project"}, "values": {"band_gap_eV": 2.93, "gap_type": "indirect", "valence_top_at": "Γ", "conduction_bottom_at": "near k = (1, 0.05, −0.33)", "least_direct_gap_eV": 3.0, "least_direct_gap_at": "near k = (0.11, 0.01, −0.23)", "sizes_of_the_largest_moments_within_atomic_spheres_μB": {"Mn": 4.16}}, "ground_state": {"method": "r²SCAN+U", "program": "dft", "energy_above_hull_meV_per_atom": 81, "band_gap_eV": 1.99, "magnetic_order": "ferromagnetic", "kind_of_order_is_decided_in_this_method": false}, "notes_on_the_results": {"notes": ["Both edges belong to the majority spin.", "The remaining notes are on the crystal's structure and ground state.", "Another structure of this formula, one from the Materials Project in space group C2 too but with its atoms arranged differently, lies 81 meV per atom below the crystal.", "The magnetic order is undecided, since the lowest states are too close to rank with confidence."]}, "run_times": {"this_property": ["HSE06 single point with band energies (18 atoms, 36 k-points, bands at 6 k-points, spin-polarised): 49 s on 16 vCPUs (AMD EPYC)."]}}